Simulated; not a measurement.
{"formula": "Sc5Mg2Rh2In", "space_group": "P4/mbm", "property": "plasma frequency and Fermi velocity", "method": {"name": "r²SCAN", "program": "The DFT code and BoltzTraP2 26.3.1", "known_error": "In our tests on 28 metals, its plasma frequencies missed the measured ones by 13% in the median and were mostly too high, most of all in the magnets Fe and FeSn, at 1.7 and 2.6 times the measured."}, "notes": ["BoltzTraP2 interpolated the bands from 5814 irreducible k-points. The sums over the Fermi surface are at 300 K, without spin–orbit coupling. The plasma frequency is Drude's, unscreened. All electrons are taken to have one mean free path λ, which isn't calculated. Correlations that make electrons heavier are left out."], "structure": {"cell": {"a": 11.364, "c": 3.405}, "sites": [["Sc", "2c", 0, 0.5, 0.5], ["Sc", "8j", 0.0725, 0.21, 0.5], ["Mg", "4g", 0.1755, 0.6755, 0], ["Rh", "4g", 0.3735, 0.8735, 0], ["In", "2a", 0, 0, 0]], "relaxed_in": "r²SCAN", "starting_structure": "a calculated one from the Alexandria database"}, "values": {"plasma_frequency_eV": 2.72, "rms_fermi_velocity_1e5_m_per_s": 2.83, "resistivity_times_mean_free_path_1e-16_ohm_m2": 21.8, "lowest_plasma_frequency_eV": 2.4, "highest_plasma_frequency_eV": 3.28, "resistivity_times_mean_free_path_along_best_axis_1e-16_ohm_m2": 19.5, "resistivity_times_mean_free_path_along_worst_axis_1e-16_ohm_m2": 23.1}, "ground_state": {"method": "r²SCAN", "program": "dft", "energy_above_hull_meV_per_atom": 73, "magnetic_order": "none"}, "notes_on_the_results": {"notes": ["The plasma frequency is 2.40 eV in the ab plane and 3.28 along c, with a root mean square of 2.72. On their own k-mesh, these sums have 0.78 states per eV and atom at the Fermi level.", "The resistivity times λ is 23.1 × 10⁻¹⁶ Ω m² in the ab plane and 19.5 along c, with a harmonic mean of 21.8."]}, "run_times": {"this_property": ["r²SCAN single point with band energies, 21 runs (20 atoms, 108 k-points): from 21 s (bands at 66 k-points) to 2.7 min (bands at 729 k-points) on 16 vCPUs, summing to 26 min.", "BoltzTraP2, band interpolation and Boltzmann transport, 6 runs (20 atoms, 14 bands): from 4 s (30 irreducible k-points) to 32 s (2,187 irreducible k-points) on 4 vCPUs (AMD EPYC), summing to 64 s.", "BoltzTraP2, band interpolation and Boltzmann transport (20 atoms, 14 bands, 5,814 irreducible k-points): 3.0 min on 32 vCPUs (AMD EPYC).", "Together these used 8.7 vCPU-hours."]}}